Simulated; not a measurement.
{"formula": "C11H12N4", "space_group": "C2/c", "property": "effective masses", "method": {"name": "r²SCAN+rVV10 without spin–orbit coupling or phonons, as the bare bands' conductivity masses, averaged over each edge's carriers at 300 K", "program": "The DFT code and BoltzTraP2 26.3.1"}, "notes": ["A carrier's mass is the harmonic mean over directions.", "The distance to the next band is the least at one k-point, among the states within 0.1 eV of the edge.", "Coordinates of k are in the reciprocal axes of the conventional cell.", "The remaining notes are on the crystal's structure and ground state.", "In a crystal of molecules, the gap in r²SCAN+rVV10 was typically 35 to 45% narrower than by G₀W₀ in our tests."], "structure": {"cell": {"a": 15.076, "b": 8.213, "c": 7.919, "beta": 90.35}, "sites": [["C", "4e", 0, 0.0091, 0.25], ["C", "8f", 0.0622, 0.2491, 0.8517], ["C", "8f", 0.0676, 0.2678, 0.3126], ["C", "8f", 0.0708, 0.0998, 0.3191], ["C", "8f", 0.1476, 0.2934, 0.755], ["C", "8f", 0.2065, 0.3853, 0.8639], ["H", "8f", 0.0301, 0.3622, 0.8903], ["H", "8f", 0.0793, 0.1808, 0.9654], ["H", "8f", 0.1238, 0.3364, 0.3611], ["H", "8f", 0.1287, 0.0421, 0.3737], ["H", "8f", 0.1316, 0.3694, 0.6456], ["H", "8f", 0.1819, 0.1845, 0.7098], ["N", "4e", 0, 0.3556, 0.25], ["N", "4e", 0, 0.8427, 0.25], ["N", "8f", 0.2493, 0.4604, 0.957]], "relaxed_in": "r²SCAN+rVV10", "starting_structure": "a measured one from the Crystallography Open Database"}, "values": {"electron_mass_mₑ": 6.7, "electron_masses_by_direction_mₑ": {"at 2° from the normal to the ab plane": 4.4, "along b": 5.2, "at 2° from a": 37}, "electron_density_of_states_mass_mₑ": 11, "effective_density_of_conduction_states_at_300_K_per_cm3": 9.5e+20, "conduction_bottom_at": "near k = (0.44, 0.47, −0.38)", "distance_to_the_next_conduction_band_eV": 0.0, "hole_mass_mₑ": 4.9, "hole_masses_by_direction_mₑ": {"along b": 2.9, "at 4° from the normal to the ab plane": 4.7, "at 4° from a": 21}, "hole_density_of_states_mass_mₑ": 4.7, "effective_density_of_valence_states_at_300_K_per_cm3": 2.6e+20, "valence_top_at": "Γ", "distance_to_the_next_valence_band_eV": 0.04}, "ground_state": {"method": "r²SCAN+rVV10", "program": "dft", "energy_above_hull_meV_per_atom": 228, "magnetic_order": "none"}, "notes_on_the_results": {"notes": ["The remaining notes are on the crystal's structure and ground state.", "Its volume ends 7% smaller than in the measured structure from which it began. The calculation leaves out thermal and zero-point expansion."], "on_the_method": {"known_error": "We have no test on crystals of molecules or on bands as narrow as its electrons' and holes', whose masses depend strongly on the functional, and whose real carriers often hop as small polarons."}}, "run_times": {"this_property": ["r²SCAN+rVV10 single point with band energies, 6 runs (54 atoms, 24 k-points): from 5 s (bands at 39 k-points) to 46 s (bands at 320 k-points) on 16 vCPUs, summing to 2.0 min.", "BoltzTraP2, band interpolation and Boltzmann transport (54 atoms, 6 bands, 451 irreducible k-points): 3 s on 4 vCPUs (AMD EPYC).", "Together these used 32 vCPU-minutes."]}}